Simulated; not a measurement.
{"formula": "SrIrAl", "space_group": "P4/nmm", "property": "electric field gradients and quadrupole couplings", "method": {"name": "r²SCAN", "program": "dft", "known_error": "These runs use's own PAW data, which differ from the ground state's."}, "notes": ["The gradients are for atoms at rest. Vzz is the tensor's principal value of largest size. A coupling is the size of eQVzz/h, for the isotope's tabulated quadrupole moment Q (Stone, IAEA, INDC(NDS)-0833, 2021).", "Spin–orbit coupling is left out, which can move the gradients at and beside Ir. In our tests it moved some heavy elements' by next to nothing, and Bi's in Bi₂Se₃ by over half."], "caution": "Some of these results are doubtful; see the notes after them.", "values": {"sites": {"Sr": {"Vzz_1e21_V_per_m2": 1.32, "asymmetry": 0.0, "isotope": "87Sr", "quadrupole_coupling_size_MHz": 9.72, "highest_NQR_line_MHz": 1.62}, "Ir": {"Vzz_1e21_V_per_m2": -2.42, "asymmetry": 0.0, "Vzz_axis": "along c", "isotope": "191Ir", "quadrupole_coupling_size_MHz": 47.8, "highest_NQR_line_MHz": 23.9}, "Al": {"Vzz_1e21_V_per_m2": -0.48, "asymmetry": 0.0, "isotope": "27Al", "quadrupole_coupling_size_MHz": 1.71, "highest_NQR_line_MHz": 0.514}}}, "structure": {"origin_choice": 2, "cell": {"a": 4.225, "c": 7.6}, "sites": [["Sr", "2c", 0.25, 0.25, 0.3407], ["Ir", "2c", 0.25, 0.25, 0.8201], ["Al", "2a", 0.75, 0.25, 0]], "relaxed_in": "r²SCAN", "starting_structure": "a calculated one from the Alexandria database"}, "ground_state": {"method": "r²SCAN", "program": "dft", "energy_above_hull_meV_per_atom": null, "magnetic_order": "none"}, "notes_on_the_results": {"notes": ["At Ir, a coarser mesh of k-points changes the gradient by 10%.", "By Löwdin's projections in the DFT code, Ir's d orbitals hold 8.32 electrons, and dxy + dx²−y² − (dxz + dyz)/2 − dz² is −0.05, with z along the axis of Vzz. These counts move charge from anions to cations, so they compare only between sites with like neighbours, and to about 0.03 electron. A positive imbalance makes Vzz more positive, but uneven p orbitals, which aren't counted, often outweigh it.", "The gradient at Ir is less sure than the known error says.", "At Sr and Al, a coarser mesh of k-points may change the gradient by up to a quarter, or by 0.04 × 10²¹ V/m² where it is small.", "The remaining notes are on the crystal's structure and ground state.", "We don't give the energy above the hull, which is in doubt."]}, "run_times": {"this_property": ["r²SCAN single point with electric field gradients (6 atoms, 2,800 k-points): 21 s on 4 vCPUs (Intel Xeon).", "r²SCAN single point with electric field gradients on a coarser k-mesh as a check (6 atoms, 1,440 k-points): 37 s on 4 vCPUs (Intel Xeon).", "r²SCAN single point (6 atoms, 648 k-points): 13 s on 4 vCPUs (AMD EPYC).", "Together these used 4.7 vCPU-minutes."]}}